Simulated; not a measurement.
{"formula": "La4N2S3", "space_group": "C2/c", "property": "relaxed structure and formation energy", "method": {"name": "r²SCAN", "program": "dft", "known_error": "On compounds other than oxides and halides in our tests, it missed measured formation enthalpies by 0.06 eV per atom and volumes by 1.6% on average. Its competing phases and elements may have used any of our builds. Put on one zero, their energies agreed within 0.13 meV per atom in nine of ten, but about one magnetic run in fifty ended in another state."}, "notes": ["A learned potential took the relaxation's first steps, and DFT finished it. No distortion of lower symmetry was looked for, except any that an order of spins or orbitals brings, so the crystal may be unstable against one.", "The hull is built from a list of measured and predicted phases of these elements, in the same method. Most of those were relaxed by a learned potential and then loosely by DFT, which in a few left the potential's cell as it was.", "A label such as La1 counts that element's sites, in the structure's order.", "The formation energy is relative to double hcp La, N₂ molecules and orthorhombic S₈.", "The gap in r²SCAN is typically 20 to 30% too narrow, by our tests."], "structure": {"cell": {"a": 12.999, "b": 10.131, "c": 6.498, "beta": 90.67}, "sites": [["La", "8f", 0.1226, 0.1774, 0.4675], ["La", "8f", 0.1608, 0.4183, 0.9333], ["N", "8f", 0.2038, 0.3739, 0.5874], ["S", "4e", 0, 0.4021, 0.25], ["S", "8f", 0.1177, 0.1303, 0.972]], "relaxed_in": "r²SCAN", "before_relaxation": {"source": "a calculated one from the Alexandria database", "space_group": "C2/c", "cell": {"a": 12.981, "b": 10.098, "c": 6.53, "beta": 90.68}, "sites": [["La", "8f", 0.1227, 0.1771, 0.4655], ["La", "8f", 0.1602, 0.4181, 0.9329], ["N", "8f", 0.2034, 0.3739, 0.5875], ["S", "4e", 0, 0.402, 0.25], ["S", "8f", 0.118, 0.13, 0.9762]]}}, "values": {"formation_energy_eV_per_atom": -2.21, "energy_above_hull_meV_per_atom": 0, "cohesive_energy_eV_per_atom": 6.01, "band_gap_eV": 2.02, "gap_is_direct": false, "least_direct_gap_eV": 2.11, "density_g_per_cm3": 5.28, "volume_Å3_per_atom": 23.77, "magnetic_order": "none", "dimensions_of_bonding": 3, "is_polar": false, "nearest_neighbours_Å": {"La–N": 2.35, "La–S": 2.96}, "neighbours": {"La1": "2 N at 2.35 and 2.38 Å (79° apart) and 5 S at 3.11 to 3.31 Å", "La2": "2 N at 2.37 and 2.39 Å (121° apart) and 4 S (1 at 2.96, 2 at 2.98 and 1 at 3.01 Å) [distorted LaN₂S₄ trigonal prism]", "N": "4 La at 2.35 to 2.39 Å", "S1": "6 La (2 at 2.96, 2 at 3.01 and 2 at 3.11 Å)", "S2": "6 La at 2.98 to 3.31 Å"}, "shortest_distances_of_other_pairs_Å": {"La–La": 3.64}, "lowest_mixture_of_other_formulas": [{"formula": "La3NS3", "space_group": "Pnma", "share_of_atoms": 0.778, "formation_energy_eV_per_atom": -2.343, "structure_is_from": "the Materials Project"}, {"formula": "LaN", "space_group": "I4mm", "share_of_atoms": 0.222, "formation_energy_eV_per_atom": -1.531, "structure_is_from": "our own calculations"}], "energy_above_that_mixture_meV_per_atom": -47}, "notes_on_the_results": {"notes": ["Through its 2 N and 5 S, La1 shares a face with 1 La, edges with 11 La, and corners with 6 La. Through its 2 N and 4 S, La2 shares edges with 10 La, and corners with 6 La (La–S–La 101 to 174°).", "The LaN in the mixture lies 12 meV per atom below a measured form, which is in space group Fm-3m (COD 1537959).", "Another structure of this formula, one from the Materials Project in space group Pnnm, is level with the crystal, and has nearly the same volume.", "The relaxed crystal is itself among the listed phases, one built by analogy with a form of La₄N₂Se₃.", "No moments survive from a start with parallel spins.", "The band gap is indirect, from a point near k = (0.21, 0.67, −0.18) to a point near k = (0, 0.45, 0). At their nearest, the two edges' k-points lie 0.25 Å⁻¹ apart. The least direct gap lies at a point near k = (0, 0.52, 0). Here k is in the reciprocal axes of the conventional cell."]}, "run_times": {"relaxation_and_ground_state": ["The learned potential PET-MAD, first guess at the structure, which DFT may not use (18 atoms): 10 s on 4 vCPUs (Intel Xeon).", "r²SCAN single point (18 atoms, 24 k-points, spin-polarised): 21 s on 4 vCPUs (AMD EPYC).", "r²SCAN single point (18 atoms, 90 k-points): 13 s on 16 vCPUs (AMD EPYC).", "r²SCAN relaxation (18 atoms, 24 k-points, 6 steps): 11 s on 16 vCPUs (AMD EPYC).", "r²SCAN single point with band energies, 2 runs (18 atoms, 24 k-points): 12 s (bands at 41 k-points) and 13 s (bands at 46 k-points) on 16 vCPUs (AMD EPYC).", "r²SCAN single point with band energies (18 atoms, 24 k-points, bands at 17 k-points): 24 s on 4 vCPUs (AMD EPYC).", "Together these used 17 vCPU-minutes."]}}